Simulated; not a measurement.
{"material": "amorphous SiO₂/largely crystalline HfO₂ with an oxide layer of 75% Dy and 25% B", "family": "dipole layers between amorphous silica and largely crystalline hafnia", "design": {"dopant": "Dy", "codopant": "B", "share": 25}, "added_cations_1e14_per_cm2": {"B": 1.81, "Dy": 5.44}, "method": "Learned potentials made this structure. NEP89 quenched the two films, and PET-MAD relaxed them, and then, with every mass set to 25 u, melted the middle of the stack at 5000 K, held it at 3200 K for 4.5 ps, cooled it to 1400 K in 9 ps and then to 100 K, and relaxed it. r²SCAN in our DFT code at 500 eV (PAW, Γ point, dipole correction) then relaxed it for up to 12 steps, towards 0.12 eV/Å. Atoms tagged 0 stayed where the potentials put them, and those tagged 2 moved as one body. The undoped stacks' and crystalline oxides' values were calculated beforehand in our DFT code, with the same PAW files. A threshold shift is the vacuum step of a blank, which is the same stack with a layer of HfO₂, less this stack's. The learned potential is poor for open 4f shells, so it melted Y in place of Dy, and only the DFT relaxation tells the two apart. There Dy is trivalent, with its 4f electrons held in the core, so their levels are left out of the gap.", "check_against_measurements": "This method missed its check: for six elements, differences between mean shifts were 0.32 V off, where 0.25 was allowed and predicting no change gives 0.44. That supports a large change's direction, and not its size. The other quantities are unchecked. No measured shift was compared for B. Measured with Dy alone, in other stacks: about −0.25 V from a 1 nm cap, of which an unknown share reached the interface (Van Elshocht et al., Journal of Vacuum Science and Technology B 27, 209, 2009).", "limits": "There is no silicon channel, gate metal or fixed charge, and the layer was put at the interface by hand. The potentials have no explicit long-range electrostatics. PET-MAD's energies favour large dipoles more than r²SCAN's do, so it probably exaggerates differences between layers. The slab's free faces can set its gap. The melt's height is fixed by an assumed volume for each oxide, which the added thickness mostly repeats.", "note": "This is one small glass. Its step scatters from glass to glass by 0.6 to 1.2 V, depending on the layer, so only the mean of many is a prediction. A state's shares are as our DFT code divides it among the atoms, and another division would give other shares.", "caution": "Some of these results are doubtful; see the notes after them.", "zero_of_the_shifts": "The blank only adds HfO₂ to HfO₂, which should shift nothing, yet its vacuum step lies 0.26 ± 0.05 V from that of the stack with no layer, for an unknown cause. So the zero of these shifts is unsure by about that much, and those from the blank were mostly more negative than the measured ones. This layer's mean shift is negative from the blank and positive from the stack with no layer, so the calculation doesn't show which way it moves a threshold.", "threshold_shift_of_all_cells_V": {"mean": -0.259, "standard_error": 0.069, "cells": 128, "mean_from_the_stack_with_no_layer": 0.006}, "r2SCAN": {"vacuum_step_hafnia_less_silica_eV": -2.217, "slab_gap_eV": 3.277, "highest_filled_state_shares": {"O": 0.95, "Si": 0.04, "Hf": 0.0, "B": 0.0, "Dy": 0.01}, "lowest_empty_state_shares": {"O": 0.42, "Si": 0.0, "Hf": 0.57, "B": 0.0, "Dy": 0.01}, "threshold_shift_V": 0.625, "largest_force_left_eV_per_angstrom": 0.067, "dopants": {"B": {"effective_coordination_number": 2.98, "oxygen_bond_angstrom": 1.371, "share_of_its_oxygens_on_Si": 0.17, "share_of_its_oxygens_on_Hf": 0.5}, "Dy": {"effective_coordination_number": 4.86, "oxygen_bond_angstrom": 2.237, "share_of_its_oxygens_on_Si": 0.31, "share_of_its_oxygens_on_Hf": 0.65}}, "Si_O_Si_bridges": 43, "oxygens_on_one_Si": 10, "O_O_bonds": 0}, "structure_from_the_learned_potentials": {"cell_angstrom": [10.5, 10.5, 29.0], "elements": "O O O Si O O Si O O Si Si Si O O Si Si O Si O Si O Si Si Si O O Si O Si O O O Si Si O O Si O O Si O O Si O O O O O O O O O O Si O Si Si O O Si O O O O O O O O Si O O O O O O O Hf Hf Hf Hf Hf Hf O Hf O Hf O O O O Hf O Hf O O O Hf O O Hf O O O O O O Hf Hf O O O O Hf Hf O O O O O O O O O O Hf O O O O O Hf Hf Hf Hf O Hf O Hf O O O O O Hf B B Dy O O Dy Dy O O O Dy O O O O Dy O O O Dy", "tags": "10010000100000111011110111110010001010000100001011110011000110000111010121122221211111121222112222112211111121212121211121222121221122221212122111111111111111111111", "positions_angstrom": [[5.424, 1.754, 11.898], [1.394, 6.51, 7.444], [8.62, 4.161, 5.186], [1.171, 6.933, 10.941], [8.257, 10.079, 8.726], [5.277, 7.773, 5.658], [3.845, 8.242, 6.226], [9.301, 0.424, 6.624], [4.842, 8.411, 10.177], [4.896, 7.31, 8.936], [1.675, 0.043, 8.812], [8.517, 4.153, 8.314], [9.757, 8.275, 7.358], [2.667, 0.768, 7.775], [8.535, 9.968, 10.365], [8.828, 1.145, 14.974], [7.964, 10.273, 14.704], [6.628, 7.547, 6.512], [4.384, 5.918, 9.622], [4.004, 2.503, 11.47], [4.26, 4.14, 11.678], [9.768, 8.706, 12.084], [4.367, 3.67, 6.229], [3.874, 8.29, 11.502], [10.141, 9.845, 10.848], [9.747, 4.32, 12.288], [8.308, 4.6, 11.472], [0.018, 7.241, 12.049], [2.022, 5.938, 6.061], [6.277, 7.185, 8.079], [8.223, 8.679, 11.429], [3.202, 4.806, 6.094], [3.911, 0.792, 6.764], [8.727, 9.536, 7.275], [6.526, 2.46, 9.552], [3.847, 7.892, 7.83], [9.877, 3.588, 13.726], [3.892, 2.138, 5.806], [4.679, 3.568, 7.818], [0.535, 7.675, 8.164], [0.061, 2.708, 6.355], [7.55, 3.209, 11.789], [7.195, 4.681, 5.856], [7.486, 8.92, 6.444], [1.434, 8.998, 8.408], [0.747, 5.16, 5.344], [9.156, 4.556, 14.91], [3.81, 9.864, 5.983], [0.262, 7.009, 9.607], [7.74, 0.687, 11.038], [3.036, 7.791, 15.241], [3.967, 2.294, 9.859], [7.202, 4.192, 7.394], [10.064, 4.243, 6.006], [7.494, 5.758, 12.218], [3.764, 5.539, 11.096], [5.148, 2.332, 8.747], [7.341, 6.294, 5.795], [0.371, 0.977, 8.61], [6.807, 1.994, 11.087], [2.249, 0.145, 10.277], [2.702, 7.331, 5.472], [9.688, 4.899, 7.457], [8.979, 2.593, 8.431], [5.714, 4.137, 5.378], [2.113, 5.606, 11.062], [9.21, 2.092, 13.688], [8.448, 4.763, 9.839], [9.943, 1.676, 7.479], [2.276, 8.131, 11.109], [5.21, 1.019, 7.76], [3.826, 9.397, 12.661], [9.966, 0.84, 23.814], [10.026, 9.645, 20.143], [9.755, 4.431, 20.195], [1.217, 3.233, 21.798], [2.97, 4.65, 22.279], [1.217, 1.988, 23.386], [8.223, 7.232, 23.389], [8.166, 8.616, 19.406], [6.469, 4.652, 22.279], [8.216, 5.376, 19.284], [6.832, 6.952, 19.098], [0.795, 7.722, 19.863], [0.634, 7.21, 16.319], [1.336, 0.47, 19.192], [6.383, 4.676, 20.205], [8.228, 8.482, 21.806], [5.168, 1.092, 19.061], [1.219, 5.761, 21.999], [9.97, 9.897, 22.292], [1.22, 8.482, 21.806], [4.354, 4.48, 16.227], [4.268, 6.242, 17.389], [9.973, 8.529, 23.768], [2.968, 8.531, 23.762], [8.218, 1.986, 23.384], [2.967, 3.283, 23.754], [10.218, 0.736, 15.678], [4.427, 2.762, 19.694], [9.968, 3.282, 23.759], [4.718, 0.512, 21.995], [1.796, 0.851, 17.384], [1.523, 6.252, 18.716], [9.46, 7.029, 19.695], [6.553, 9.666, 20.079], [4.839, 5.924, 19.311], [0.351, 5.216, 16.122], [4.72, 5.765, 21.991], [0.956, 3.682, 17.172], [6.466, 3.282, 23.75], [3.301, 4.69, 20.149], [2.966, 9.899, 22.288], [7.88, 3.916, 16.471], [2.973, 6.088, 23.807], [1.352, 8.898, 18.39], [8.22, 0.509, 22.0], [2.458, 5.54, 15.726], [2.77, 2.006, 12.307], [10.42, 1.868, 19.418], [2.968, 0.842, 23.81], [7.777, 3.459, 18.427], [1.216, 0.51, 22.001], [4.716, 3.238, 21.795], [6.468, 9.9, 22.287], [4.043, 9.237, 17.305], [6.47, 6.088, 23.806], [8.629, 9.142, 17.63], [8.224, 3.233, 21.798], [8.221, 5.762, 21.995], [1.69, 1.92, 15.748], [4.622, 9.62, 19.219], [4.717, 1.988, 23.38], [4.721, 7.235, 23.385], [9.969, 6.087, 23.811], [9.97, 4.648, 22.283], [6.051, 8.785, 14.388], [1.22, 7.234, 23.39], [6.317, 4.737, 15.637], [6.471, 8.53, 23.759], [2.937, 10.07, 20.193], [4.719, 8.487, 21.803], [6.466, 0.842, 23.808], [2.65, 7.55, 17.413], [3.251, 6.464, 15.028], [7.376, 9.007, 14.599], [1.234, 3.898, 19.344], [9.078, 5.369, 17.362], [3.778, 7.642, 19.386], [6.471, 6.481, 13.898], [4.069, 9.694, 14.96], [3.488, 2.794, 15.827], [4.379, 5.9, 14.55], [7.906, 2.047, 15.937], [8.461, 2.064, 19.891], [8.17, 7.893, 14.734], [0.808, 3.541, 14.499], [2.591, 2.148, 19.585], [2.354, 0.423, 14.604], [1.813, 0.088, 12.311], [10.344, 9.413, 13.404], [4.849, 3.976, 18.152], [4.307, 6.778, 12.072], [9.905, 8.941, 15.828]]}, "structure_after_r2SCAN": {"cell_angstrom": [10.5, 10.5, 29.0], "elements": "O O O Si O O Si O O Si Si Si O O Si Si O Si O Si O Si Si Si O O Si O Si O O O Si Si O O Si O O Si O O Si O O O O O O O O O O Si O Si Si O O Si O O O O O O O O Si O O O O O O O Hf Hf Hf Hf Hf Hf O Hf O Hf O O O O Hf O Hf O O O Hf O O Hf O O O O O O Hf Hf O O O O Hf Hf O O O O O O O O O O Hf O O O O O Hf Hf Hf Hf O Hf O Hf O O O O O Hf B B Dy O O Dy Dy O O O Dy O O O O Dy O O O Dy", "tags": "10010000100000111011110111110010001010000100001011110011000110000111010121122221211111121222112222112211111121212121211121222121221122221212122111111111111111111111", "positions_angstrom": [[5.433, 1.803, 11.92], [1.394, 6.51, 7.444], [8.62, 4.161, 5.186], [1.15, 6.908, 10.909], [8.257, 10.079, 8.726], [5.277, 7.773, 5.658], [3.845, 8.242, 6.226], [9.301, 0.424, 6.624], [4.85, 8.45, 10.129], [4.896, 7.31, 8.936], [1.675, 0.043, 8.812], [8.517, 4.153, 8.314], [9.757, 8.275, 7.358], [2.667, 0.768, 7.775], [8.532, 10.002, 10.352], [8.895, 1.191, 14.675], [8.032, 10.335, 14.388], [6.628, 7.547, 6.512], [4.367, 5.919, 9.595], [4.008, 2.534, 11.463], [4.263, 4.171, 11.657], [9.78, 8.706, 12.025], [4.367, 3.67, 6.229], [3.826, 8.335, 11.4], [10.147, 9.854, 10.802], [9.818, 4.357, 12.042], [8.314, 4.64, 11.387], [0.016, 7.238, 12.033], [2.022, 5.938, 6.061], [6.277, 7.185, 8.079], [8.226, 8.707, 11.41], [3.202, 4.806, 6.094], [3.911, 0.792, 6.764], [8.727, 9.536, 7.275], [6.524, 2.475, 9.556], [3.847, 7.892, 7.83], [10.0, 3.602, 13.452], [3.892, 2.138, 5.806], [4.679, 3.568, 7.818], [0.535, 7.675, 8.164], [0.061, 2.708, 6.355], [7.554, 3.264, 11.782], [7.195, 4.681, 5.856], [7.486, 8.92, 6.444], [1.434, 8.998, 8.408], [0.747, 5.16, 5.344], [9.226, 4.535, 14.621], [3.81, 9.864, 5.983], [0.226, 6.99, 9.591], [7.758, 0.726, 11.046], [3.1, 7.846, 14.96], [3.974, 2.292, 9.862], [7.202, 4.192, 7.394], [10.064, 4.243, 6.006], [7.556, 5.832, 12.116], [3.742, 5.556, 11.066], [5.148, 2.332, 8.747], [7.341, 6.294, 5.795], [0.371, 0.977, 8.61], [6.813, 2.031, 11.091], [2.301, 0.135, 10.249], [2.702, 7.331, 5.472], [9.688, 4.899, 7.457], [8.979, 2.593, 8.431], [5.714, 4.137, 5.378], [2.092, 5.59, 11.055], [9.427, 2.069, 13.387], [8.397, 4.816, 9.779], [9.943, 1.676, 7.479], [2.239, 8.119, 11.016], [5.21, 1.019, 7.76], [3.774, 9.462, 12.53], [10.014, 0.845, 23.464], [10.063, 9.657, 19.81], [9.795, 4.439, 19.853], [1.265, 3.238, 21.448], [3.017, 4.655, 21.93], [1.264, 1.993, 23.036], [8.27, 7.237, 23.039], [8.19, 8.624, 19.083], [6.516, 4.656, 21.929], [8.267, 5.385, 18.941], [6.872, 6.956, 18.763], [0.823, 7.753, 19.51], [0.674, 7.25, 16.001], [1.392, 0.509, 18.883], [6.425, 4.665, 19.862], [8.276, 8.487, 21.457], [5.233, 1.119, 18.722], [1.266, 5.766, 21.649], [10.017, 9.902, 21.942], [1.268, 8.487, 21.456], [4.395, 4.517, 15.9], [4.312, 6.28, 17.069], [10.02, 8.534, 23.419], [3.016, 8.536, 23.412], [8.266, 1.99, 23.034], [3.014, 3.288, 23.404], [10.223, 0.822, 15.506], [4.492, 2.791, 19.347], [10.015, 3.286, 23.41], [4.765, 0.517, 21.645], [1.89, 0.935, 17.115], [1.559, 6.282, 18.386], [9.499, 7.046, 19.352], [6.598, 9.688, 19.76], [4.889, 5.955, 18.974], [0.402, 5.259, 15.824], [4.768, 5.77, 21.641], [1.029, 3.724, 16.87], [6.513, 3.287, 23.4], [3.347, 4.714, 19.809], [3.014, 9.904, 21.938], [7.912, 3.961, 16.127], [3.021, 6.093, 23.458], [1.377, 8.937, 18.045], [8.268, 0.514, 21.65], [2.499, 5.594, 15.44], [2.752, 2.052, 12.279], [10.472, 1.902, 19.087], [3.015, 0.847, 23.46], [7.83, 3.474, 18.08], [1.264, 0.515, 21.651], [4.763, 3.243, 21.446], [6.515, 9.904, 21.938], [4.087, 9.277, 17.006], [6.517, 6.093, 23.457], [8.61, 9.215, 17.333], [8.272, 3.238, 21.448], [8.268, 5.766, 21.646], [1.752, 1.992, 15.48], [4.676, 9.649, 18.896], [4.764, 1.993, 23.03], [4.769, 7.24, 23.036], [10.016, 6.092, 23.462], [10.017, 4.653, 21.934], [6.102, 8.875, 14.152], [1.268, 7.238, 23.04], [6.364, 4.84, 15.358], [6.518, 8.535, 23.41], [2.987, 10.078, 19.855], [4.767, 8.492, 21.454], [6.513, 0.847, 23.458], [2.689, 7.578, 17.088], [3.296, 6.516, 14.744], [7.431, 9.081, 14.349], [1.29, 3.917, 19.03], [9.128, 5.399, 17.044], [3.83, 7.667, 19.059], [6.491, 6.591, 13.721], [4.133, 9.78, 14.744], [3.57, 2.807, 15.516], [4.422, 5.943, 14.285], [7.891, 2.129, 15.507], [8.499, 2.073, 19.534], [8.212, 7.964, 14.526], [0.925, 3.621, 14.218], [2.656, 2.172, 19.299], [2.335, 0.406, 14.445], [1.756, 0.139, 12.241], [10.39, 9.433, 13.319], [4.889, 4.009, 17.813], [4.272, 6.837, 11.986], [9.966, 9.013, 15.591]]}, "notes_on_the_results": {"known_limit": "Where our DFT code holds a lanthanide's 4f shell in the core, it uses pslibrary's PAW files with an added f projector. That projector was set by agreement with VASP, so a repeat in VASP isn't wholly independent. "}, "run_times": ["melt and quench of 2 cells with the learned potential PET-MAD, 64 runs (164 atoms): 3,274 to 5,510 s each on 4 vCPUs (AMD EPYC).", "r²SCAN relaxation in our DFT code, 128 runs (164 atoms): 138 to 979 s each on 16 vCPUs (AMD EPYC, Intel Xeon).", "HSE06 single point in our DFT code, 4 runs (164 atoms): 504 to 807 s each on 16 vCPUs (AMD EPYC)."]}